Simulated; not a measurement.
{"formula": "Rb8Sb2Po", "space_group": "Immm", "property": "Mössbauer parameters", "of": {"nucleus": "121Sb"}, "method": {"name": "r²SCAN+rVV10", "program": "dft", "known_error": "In our tests its isomer shifts missed 16 measured ones by 0.5 mm/s on average, and its quadrupole couplings missed 83 measured ones of various elements, three of them Sb's, by 10% in the median."}, "notes": ["The parameters are for atoms at rest. Velocities are for the γ ray of 37.13 keV. The coupling is eQVzz, for the ground level's tabulated quadrupole moment Q of −543 mb (Stone, IAEA, INDC(NDS)-0833, 2021).", "The isomer shift is against InSb, from the density at the nucleus by a straight line that is fitted to the measured shifts of 16 sites. In our tests that line put InSb itself at +0.47 mm/s, and not at zero. How well it ranks similar crystals hasn't been tested.", "Spin–orbit coupling is left out, which can move the gradients at and beside Sb and Po. In our tests it moved some heavy elements' by next to nothing, and Bi's in Bi₂Se₃ by over half.", "The remaining notes are on the crystal's structure and ground state.", "Nearly all the compounds of Po from which the hull is built are copies of like elements' compounds, so a missing competing phase is likelier than usual.", "Without spin–orbit coupling, a narrow gap in r²SCAN+rVV10 of a compound of Sb, Te, Hg or Tl can be too wide as well as too narrow."], "structure": {"cell": {"a": 6.101, "b": 8.853, "c": 18.395}, "sites": [["Rb", "4g", 0, 0.2845, 0], ["Rb", "4i", 0, 0, 0.1768], ["Rb", "8l", 0, 0.2319, 0.3443], ["Sb", "4j", 0.5, 0, 0.319], ["Po", "2b", 0, 0.5, 0.5]], "relaxed_in": "r²SCAN+rVV10", "starting_structure": "a guess, made by putting other elements into another crystal's structure, with its cell estimated from like compounds, by learned potentials and a fit to DFT's volumes"}, "values": {"sites": {"Sb": {"isomer_shift_mm_per_s": 0.93, "quadrupole_coupling_mm_per_s": 2.38, "Vzz_1e21_V_per_m2": -5.43, "asymmetry": 0.05, "Vzz_axis": "along a"}}}, "ground_state": {"method": "r²SCAN+rVV10", "program": "dft", "energy_above_hull_meV_per_atom": 0, "magnetic_order": "none"}, "notes_on_the_results": {"notes": ["By Löwdin's projections, Sb's valence shell holds 1.79 s and 4.79 p electrons, of which the p orbital along the axis of Vzz holds 1.62 electrons, and the two across it 1.59 each on average. These counts move charge from anions to cations, so they compare only between sites with like neighbours, and to about 0.03 electron. In our tests an imbalance of under 0.2 electron followed the gradient poorly. In a few test crystals an s electron was worth about −19 mm/s of shift, and a p electron +1."]}, "run_times": {"this_property": ["r²SCAN+rVV10 single point with electric field gradients (11 atoms, 72 k-points): 39 s on 4 vCPUs (Intel Xeon).", "r²SCAN+rVV10 single point (11 atoms, 72 k-points): 56 s on 4 vCPUs (Intel Xeon).", "Together these used 6.3 vCPU-minutes."]}}